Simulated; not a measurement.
{"formula": "Zr6RuZn5", "space_group": "Cmmm", "property": "relaxed structure and formation energy", "method": {"name": "r²SCAN", "program": "dft", "known_error": "On alloys and other crystals with few anions or none in our tests, it missed measured formation enthalpies by 0.05 eV per atom and volumes by 1.5% on average. Its competing phases and elements may have used any of our builds. Put on one zero, their energies agreed within 0.13 meV per atom in nine of ten, but about one magnetic run in fifty ended in another state."}, "notes": ["A learned potential took the relaxation's first steps, and DFT finished it. No distortion of lower symmetry was looked for, except any that an order of spins or orbitals brings, so the crystal may be unstable against one.", "The hull is built from a list of measured and predicted phases of these elements, in the same method. Most of those were relaxed by a learned potential and then loosely by DFT, which in a few left the potential's cell as it was.", "In our tests the cohesive energies of 22 transition metals missed by 0.4 eV per atom on average, and a compound carries its elements' errors in proportion.", "The states at the Fermi level are averaged over about 0.1 eV.", "A label such as Zr1 counts that element's sites, in the structure's order.", "The formation energy is relative to ω-Zr (lower in r²SCAN than its usual form), hcp Ru and hcp Zn.", "Our list of phases has no other structure of this formula, so none was compared."], "structure": {"cell": {"a": 4.681, "b": 14.036, "c": 6.642}, "sites": [["Zr", "4k", 0, 0, 0.2486], ["Zr", "8n", 0, 0.3357, 0.2472], ["Ru", "2b", 0.5, 0, 0], ["Zn", "2c", 0.5, 0, 0.5], ["Zn", "4i", 0, 0.1663, 0], ["Zn", "4j", 0, 0.1704, 0.5]], "relaxed_in": "r²SCAN", "before_relaxation": {"source": "a calculated one from the Alexandria database", "space_group": "Cmmm", "cell": {"a": 4.712, "b": 14.149, "c": 6.66}, "sites": [["Zr", "4k", 0, 0, 0.2482], ["Zr", "8n", 0, 0.3359, 0.2474], ["Ru", "2b", 0.5, 0, 0], ["Zn", "2c", 0.5, 0, 0.5], ["Zn", "4i", 0, 0.1671, 0], ["Zn", "4j", 0, 0.1703, 0.5]]}}, "values": {"formation_energy_eV_per_atom": -0.367, "energy_above_hull_meV_per_atom": 22, "cohesive_energy_eV_per_atom": 4.35, "band_gap_eV": 0.0, "states_at_fermi_level_per_eV_per_atom": 0.22, "unenhanced_sommerfeld_coefficient_mJ_per_K2_per_mol_of_atoms": 0.51, "density_g_per_cm3": 7.42, "volume_Å3_per_atom": 18.18, "magnetic_order": "none", "dimensions_of_bonding": 3, "is_polar": false, "nearest_neighbours_Å": {"Zr–Ru": 2.83, "Zr–Zn": 2.85}, "neighbours": {"Zr1": "6 Zn (2 at 2.86, 2 at 2.88 and 2 at 2.92 Å), 2 Ru at 2.86 Å and 6 Zr (4 at 3.29, 1 at 3.30 and 1 at 3.34 Å)", "Zr2": "1 Ru at 2.83 Å, 7 Zn at 2.85 to 2.89 Å and 6 Zr (1 at 3.28, 2 at 3.29 and 3 at 3.36 Å)", "Ru": "8 Zr (4 at 2.83 and 4 at 2.86 Å) and 6 Zn (4 at 3.31 and 2 at 3.32 Å)", "Zn1": "8 Zr (4 at 2.85 and 4 at 2.88 Å) and 2 Ru at 3.32 Å", "Zn2": "8 Zr (6 at 2.86 and 2 at 2.89 Å), 2 Ru at 3.31 Å and 4 Zn at 3.32 Å", "Zn3": "8 Zr (2 at 2.86, 4 at 2.88 and 2 at 2.92 Å) and 6 Zn (2 at 3.24, 2 at 3.32 and 2 at 3.35 Å)"}, "lowest_mixture_of_other_formulas": [{"formula": "ZrZn", "space_group": "Pm-3m", "share_of_atoms": 0.833, "formation_energy_eV_per_atom": -0.322, "structure_is_from": "the Materials Project"}, {"formula": "ZrRu", "space_group": "Pm-3m", "share_of_atoms": 0.167, "formation_energy_eV_per_atom": -0.72, "structure_is_from": "the Materials Project"}], "energy_above_that_mixture_meV_per_atom": 22}, "notes_on_the_results": {"notes": ["No lower state came from starting with parallel spins.", "It has no gap, as the valence and conduction bands overlap, by at least 0.26 eV."]}, "run_times": {"relaxation_and_ground_state": ["The learned potential PET-MAD, first guess at the structure, which DFT may not use (12 atoms): 16 s on 4 vCPUs (AMD EPYC).", "r²SCAN single point, 4 runs (12 atoms): from 12 s (144 k-points, light settings) to 23 s (144 k-points, spin-polarised, light settings) on 4 vCPUs (AMD EPYC), summing to 74 s.", "r²SCAN single point (12 atoms, 432 k-points): 8 s on 16 vCPUs (AMD EPYC).", "r²SCAN relaxation (12 atoms, 200 k-points, 6 steps): 12 s on 16 vCPUs (AMD EPYC).", "r²SCAN single point with band energies, 3 runs (12 atoms, 192 k-points): from 9 s (bands at 52 k-points) to 28 s (bands at 623 k-points) on 16 vCPUs (AMD EPYC), summing to 50 s.", "r²SCAN single point with band energies (12 atoms, 192 k-points, bands at 35 k-points): 23 s on 4 vCPUs (AMD EPYC).", "Together these used 26 vCPU-minutes."]}}